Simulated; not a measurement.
{"formula": "C6H6AgClO4", "space_group": "Cmcm", "property": "spin–orbit splittings at the band edges", "method": {"name": "r²SCAN with spin–orbit coupling", "program": "dft", "known_error": "In our tests on 11 semiconductors with no atom heavier than tellurium, r²SCAN's split-off energies were typically 5% under the measured ones (in Carrier and Wei, arXiv:cond-mat/0403409), while its gaps are usually too narrow, and its spin splittings have had only one test against measurement (Sakano et al., arXiv:1205.3005)."}, "notes": ["The bands, and so the gap, were made self-consistent with spin–orbit coupling, with no atom moved.", "The crystal has an inversion, which with time reversal keeps every level twofold, so no band's spins are split.", "Coordinates of k are in the reciprocal axes of the conventional cell.", "The remaining notes are on the crystal's structure and ground state.", "r²SCAN+rVV10 puts Cu's and Ag's filled d levels too high, so such a compound's gap is typically 0.6 to 1.1 eV too narrow, and can close."], "values": {"r²SCAN_gap_without_the_coupling_eV": 3.48, "r²SCAN_gap_with_the_coupling_eV": 3.46, "valence_top_at": "zone-boundary point k = (0.5, 0.5, 0)", "conduction_bottom_at": "Γ", "valence_spin_splitting_meV": 0, "valence_spin_splitting_coefficient_α_eV_Å": 0, "conduction_spin_splitting_meV": 0, "conduction_spin_splitting_coefficient_α_eV_Å": 0}, "structure": {"cell": {"a": 7.779, "b": 7.714, "c": 11.773}, "sites": [["Ag", "4c", 0, 0.0291, 0.25], ["H", "8e", 0.319, 0, 0], ["H", "16h", 0.1602, 0.2139, 0.6164], ["C", "8e", 0.1798, 0, 0], ["C", "16h", 0.0904, 0.1169, 0.5682], ["O", "8f", 0, 0.3329, 0.15], ["O", "8g", 0.1515, 0.5533, 0.25], ["Cl", "4c", 0, 0.4439, 0.25]], "relaxed_in": "r²SCAN+rVV10", "starting_structure": "a measured one from the Crystallography Open Database"}, "ground_state": {"method": "r²SCAN+rVV10", "program": "dft", "energy_above_hull_meV_per_atom": 669, "magnetic_order": "none"}, "notes_on_the_results": {"notes": ["Without the coupling, neither edge is a threefold level that lies clear of the other bands, so no split-off energy is given."]}, "run_times": {"this_property": ["r²SCAN single point (36 atoms, 36 k-points): 15 s on 4 vCPUs (AMD EPYC).", "r²SCAN single point (36 atoms, 100 k-points): 12 s on 16 vCPUs (AMD EPYC).", "r²SCAN single point with band energies, 2 runs (36 atoms, 36 k-points): 7 s (bands at 9 k-points) and 13 s (bands at 39 k-points) on 16 vCPUs (AMD EPYC).", "r²SCAN+SOC single point with band energies (36 atoms, 36 k-points, with a search for the band edges over many further k-points): 18 s on 16 vCPUs (AMD EPYC).", "Together these used 14 vCPU-minutes."]}}